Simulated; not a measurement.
{"formula": "CrOCl", "space_group": "Pmmn", "property": "relaxed structure and formation energy", "method": {"name": "r²SCAN+U+rVV10 (U = 1 eV on Cr)", "program": "dft", "known_error": "On oxides and halides with a U in our tests, it missed measured formation enthalpies by 0.03 eV per atom and volumes by 2% on average. Its competing phases and elements may have used any of our builds. Put on one zero, their energies agreed within 0.13 meV per atom in nine of ten, but about one magnetic run in fifty ended in another state."}, "notes": ["A learned potential took the relaxation's first steps, and DFT finished it. No distortion of lower symmetry was looked for, except any that an order of spins or orbitals brings, so the crystal may be unstable against one.", "The hull is built from a list of measured and predicted phases of these elements, in the same method. Most of those were relaxed by a learned potential and then loosely by DFT, which in a few left the potential's cell as it was.", "The energies of the metals with a U, and of O₂, F₂ and Cl₂, each have a shift that is fitted to measured formation enthalpies.", "The formation energy is relative to Cr's fitted energy, O₂'s fitted energy and Cl₂'s fitted energy.", "Our list of phases has no other structure of this formula, so none was compared.", "The relaxed crystal is itself among the listed phases, one from the Materials Project.", "In our tests on oxides, the gap in r²SCAN with a U missed measured ones by 0.5 eV on average, and was about as often too wide as too narrow.", "r²SCAN+U+rVV10 can choose the wrong magnetic order, or give one to a crystal that really has none."], "caution": "Some of these results are doubtful; see the notes after them.", "structure": {"origin_choice": 2, "cell": {"a": 3.19, "b": 3.858, "c": 7.706}, "sites": [["Cr", "2a", 0.25, 0.25, 0.1091], ["O", "2b", 0.25, 0.75, 0.0538], ["Cl", "2b", 0.25, 0.75, 0.6713]], "relaxed_in": "r²SCAN+U+rVV10 (U = 1 eV on Cr)", "before_relaxation": {"source": "a calculated one from the Materials Project", "space_group": "Pmmn", "origin_choice": 2, "cell": {"a": 3.19, "b": 3.867, "c": 7.952}, "sites": [["Cr", "2a", 0.25, 0.25, 0.106], ["O", "2b", 0.25, 0.75, 0.0522], ["Cl", "2b", 0.25, 0.75, 0.6814]]}}, "values": {"formation_energy_eV_per_atom": -1.936, "energy_above_hull_meV_per_atom": 24, "band_gap_eV": 1.87, "gap_is_direct": false, "least_direct_gap_eV": 2.04, "density_g_per_cm3": 3.62, "volume_Å3_per_atom": 15.81, "magnetic_order": "ferromagnetic", "kind_of_order_is_decided_in_this_method": false, "net_moment_μB_per_formula_unit": 3.0, "dimensions_of_bonding": 2, "is_polar": false, "nearest_neighbours_Å": {"Cr–O": 1.98, "Cr–Cl": 2.33}, "neighbours": {"Cr": "4 O (2 at 1.98 and 2 at 2.03 Å) and 2 Cl at 2.33 Å [CrO₄Cl₂ octahedron, angles 82 to 104°]", "O": "4 Cr (2 at 1.98 and 2 at 2.03 Å)", "Cl": "2 Cr at 2.33 Å (87° apart)"}, "shortest_distances_of_other_pairs_Å": {"Cr–Cr": 3.02}, "lowest_mixture_of_other_formulas": [{"formula": "Cr2O3", "space_group": "R-3c", "share_of_atoms": 0.556, "formation_energy_eV_per_atom": -2.386, "structure_is_from": "the Materials Project"}, {"formula": "CrCl3", "space_group": "R-3", "share_of_atoms": 0.444, "formation_energy_eV_per_atom": -1.428, "structure_is_from": "the Materials Project"}], "energy_above_that_mixture_meV_per_atom": 24}, "measured": ["Measured: band gap 3.2 eV.", "Measured: band gap 2.8 eV.", "Measured: band gap 2.8 eV (bulk).", "Measured: density 3.5 g/cm³.", "Measured: formation enthalpy -566.47 kJ/mol, or -1.957 eV/atom (298 K).", "Measured: formation enthalpy -566.47 kJ/mol (298 K).", "Measured: formation enthalpy -2.01 eV/atom."], "notes_on_the_results": {"notes": ["Through its 4 O and 2 Cl, Cr shares edges with 6 Cr, and corners with 2 Cr (Cr–O–Cr 155°).", "The strongest bonds, judged by their lengths, form layers, and the shortest contact between those is Cl–Cl at 3.64 Å.", "The magnetic order is undecided, since the lowest states are too close to rank with confidence.", "The gap depends on the order: in r²SCAN+U+rVV10 and on the same k-points, another state, with opposed spins and no net moment, has a gap that is 0.10 eV wider.", "Occupations of the d shells' natural orbitals, out of 1 for each spin, with U = 1 eV on Cr: Cr, majority 0.98 × 3, 0.34, 0.32 and minority 0.24, 0.23, 0.09 × 2, 0.08.", "The band gap is indirect, from the zone-boundary point k = (0, 0, 0.5) to a point near k = (0.3, 0, 0.5). Both edges of the gap belong to the majority spin. The least direct gap within one spin lies at the zone-boundary point k = (0, 0, 0.5). Here k is in the reciprocal axes of the conventional cell."]}, "run_times": {"relaxation_and_ground_state": ["r²SCAN+U+rVV10 single point, 13 runs: from 7 s (6 atoms, 100 k-points, light settings) to 14 s (6 atoms, 100 k-points, spin-polarised, light settings) on 4 vCPUs, summing to 2.0 min.", "r²SCAN+U+rVV10 single point, 2 runs (24 atoms, 24 k-points, spin-polarised, light settings): 6 to 8 s each on 16 vCPUs (AMD EPYC).", "r²SCAN+U+rVV10 relaxation, 2 runs (6 atoms, spin-polarised): 10 s (100 k-points, 2 steps) and 15 s (80 k-points, 8 steps) on 4 vCPUs (AMD EPYC).", "r²SCAN+U+rVV10 relaxation, 5 runs (spin-polarised): from 8 s (6 atoms, 448 k-points, 2 steps) to 21 s (24 atoms, 112 k-points, 2 steps) on 16 vCPUs (AMD EPYC), summing to 70 s.", "r²SCAN+U+rVV10 single point with band energies (6 atoms, 448 k-points, bands at 108 k-points, spin-polarised): 12 s on 16 vCPUs (AMD EPYC).", "r²SCAN+U+rVV10 single point with band energies, 2 runs (6 atoms, 448 k-points, spin-polarised): 13 s (bands at 11 k-points) and 16 s (bands at 7 k-points) on 4 vCPUs (AMD EPYC).", "Together these used 37 vCPU-minutes."]}}